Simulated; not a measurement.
{"formula": "EuCrO4(OH)", "space_group": "P2_1/c", "property": "band gap", "method": {"name": "HSE06, without phonons or spin–orbit coupling", "program": "dft", "known_error": "We have no test on trivalent europium, whose empty 4f level may set the gap, and in our tests on three chalcogenides of divalent europium, whose gaps start from 4f levels, HSE06 was 1 to 1.5 eV narrower than the measured gap."}, "notes": ["HSE06 with spin–orbit coupling isn't set up here for magnets.", "Spin–orbit coupling, which is left out, splits a partly filled f shell, and may change this gap markedly.", "The remaining notes are on the crystal's structure and ground state.", "r²SCAN puts Eu's filled 4f levels too high, which narrows the gap of a compound of divalent Eu or closes it, and its volume can be 5% too small. It also binds trivalent Eu too weakly, by about 0.6 eV for each Eu atom beyond its usual error, in our test against measurement.", "r²SCAN can choose the wrong magnetic order, or give one to a crystal that really has none."], "caution": "The crystal's structure or ground state is in some doubt; see the notes after the results.", "structure": {"cell": {"a": 8.318, "b": 11.513, "c": 11.387, "beta": 132.95}, "sites": [["Eu", "4e", 0.2127, 0.0591, 0.3441], ["Eu", "4e", 0.2679, 0.5741, 0.1849], ["Cr", "4e", 0.1321, 0.1741, -0.0005], ["Cr", "4e", 0.4019, 0.6902, 0.5395], ["O", "4e", 0.0315, 0.5498, 0.9031], ["O", "4e", 0.0561, 0.5909, 0.6528], ["O", "4e", 0.0949, 0.1886, 0.439], ["O", "4e", 0.1277, 0.1706, 0.1406], ["O", "4e", 0.2148, 0.6197, 0.3679], ["O", "4e", 0.2977, 0.7418, 0.6096], ["O", "4e", 0.3715, 0.1283, 0.0772], ["O", "4e", 0.4002, 0.1015, 0.8255], ["O", "4e", 0.4805, 0.0092, 0.6266], ["O", "4e", 0.4969, 0.7003, 0.0115], ["H", "4e", 0.0404, 0.121, 0.6563], ["H", "4e", 0.4589, 0.5813, 0.8133]], "relaxed_in": "r²SCAN", "starting_structure": "a calculated one from the Materials Project"}, "values": {"band_gap_eV": 3.17, "gap_type": "direct", "valence_top_at": "Γ", "conduction_bottom_at": "Γ", "least_direct_gap_eV": 3.17, "band_gap_with_spin_orbit_eV": null}, "ground_state": {"method": "r²SCAN", "program": "dft", "energy_above_hull_meV_per_atom": 0, "band_gap_eV": 0.56, "magnetic_order": "ferromagnetic", "kind_of_order_is_decided_in_this_method": false}, "notes_on_the_results": {"notes": ["Both edges belong to the majority spin.", "The remaining notes are on the crystal's structure and ground state.", "Its Eu has a moment of about 6 μB, which marks it as trivalent, or nearly so. The real trivalent ion has no moment in its ground state, since its orbital moment, which is left out here, cancels its spin. r²SCAN also puts its one empty majority-spin 4f level at or just above the Fermi level, which closes any real gap or makes it far too narrow.", "The magnetic order is undecided, since the lowest states are too close to rank with confidence."]}, "run_times": {"this_property": ["HSE06 single point with band energies (64 atoms, 8 k-points, bands at 6 k-points, spin-polarised): 3.8 min on 32 vCPUs (Intel Xeon)."]}}